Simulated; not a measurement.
{"formula": "SrZnV(PO4)2", "space_group": "P-1", "property": "effective masses", "method": {"name": "r²SCAN+U without spin–orbit coupling or phonons, as the bare bands' conductivity masses, averaged over each edge's carriers at 300 K", "program": "The DFT code and BoltzTraP2 26.3.1"}, "notes": ["A carrier's mass is the harmonic mean over directions.", "The distance to the next band is the least at one k-point, among the states within 0.1 eV of the edge.", "The moments are held in their order, which a real crystal may have lost at 300 K. Another order, even of nearly the same energy, can halve or double a heavy mass.", "Values are capped at 50 mₑ. A heavier mass is only rough, and the interpolation's noise can make it far too light.", "These masses can depend strongly on the U, and with the same U two codes differed by a quarter in one of our tests. Real carriers in such a crystal may hop as small polarons, which are left out.", "Coordinates of k are in the reciprocal axes of the conventional cell.", "The remaining notes are on the crystal's structure and ground state.", "In our tests on oxides, the gap in r²SCAN with a U missed measured ones by 0.5 eV on average, and was about as often too wide as too narrow.", "r²SCAN+U can choose the wrong magnetic order, or give one to a crystal that really has none."], "caution": "Some of these results are doubtful; see the notes after them.", "values": {"electron_mass_mₑ": 0.53, "electron_masses_by_direction_mₑ": {"at 12° from a": 0.45, "at 14° from the normal to the ac plane": 0.53, "at 17° from c": 0.65}, "electron_density_of_states_mass_mₑ": 0.53, "effective_density_of_conduction_states_at_300_K_per_cm3": 9.6e+18, "conduction_bottom_at": "Γ", "distance_to_the_next_conduction_band_of_its_spin_eV": 1.38, "hole_mass_mₑ": "over 50", "hole_masses_by_direction_mₑ": {"at 2° from [110]": 38, "at 12° from [1−10]": "over 50", "at 5° from the normal to the ab plane": "over 50"}, "hole_density_of_states_mass_mₑ": 22, "effective_density_of_valence_states_at_300_K_per_cm3": 2.5e+21, "valence_top_at": "zone-boundary point k = (0, 0.5, 0)", "distance_to_the_next_valence_band_of_its_spin_eV": 0.09}, "structure": {"cell": {"a": 5.475, "b": 6.855, "c": 9.402, "alpha": 110.79, "beta": 102.19, "gamma": 97.59}, "sites": [["Sr", "2i", 0.2441, 0.2952, 0.0465], ["Zn", "2i", 0.0071, 0.1155, 0.3575], ["V", "2i", 0.3628, 0.6438, 0.4383], ["P", "2i", 0.1588, 0.4813, 0.7023], ["P", "2i", 0.3923, 0.9199, 0.2307], ["O", "2i", 0.0015, 0.2528, 0.5806], ["O", "2i", 0.0437, 0.3768, 0.2998], ["O", "2i", 0.2012, 0.9461, 0.0984], ["O", "2i", 0.2636, 0.4976, 0.8684], ["O", "2i", 0.3276, 0.6944, 0.2279], ["O", "2i", 0.3313, 0.0303, 0.7826], ["O", "2i", 0.363, 0.0821, 0.3899], ["O", "2i", 0.3764, 0.5534, 0.6376]], "relaxed_in": "r²SCAN+U (U = 1 eV on V)", "starting_structure": "a calculated one from the Materials Project"}, "ground_state": {"method": "r²SCAN+U", "program": "dft", "energy_above_hull_meV_per_atom": 25, "magnetic_order": "antiferromagnetic"}, "notes_on_the_results": {"notes": ["Holes, whose edge lies at the zone-boundary point k = (0, 0.5, 0): 37.5 mₑ at 2° from [110], 320 at 12° from [1−10] and 450 at 5° from the normal to the ab plane, with a harmonic mean of 94. Their density-of-states mass, with all bands and valleys, is 21.8 mₑ. At the edge's own wavevector, the next band of its spin lies 0.14 eV lower. Among the states within 0.1 eV of the edge, that vertical distance falls to about 0.09 eV."], "on_the_method": {"known_error": "We have no test on magnets or on bands as narrow as its holes', whose masses depend strongly on the functional and the U, and whose real carriers often hop as small polarons."}}, "run_times": {"this_property": ["r²SCAN+U single point with band energies, 5 runs (26 atoms, 140 k-points, spin-polarised): from 95 s (bands at 101 k-points) to 2.8 min (bands at 320 k-points) on 16 vCPUs (AMD EPYC), summing to 11 min.", "BoltzTraP2, band interpolation and Boltzmann transport (26 atoms, 8 bands, 435 irreducible k-points): 10 s on 4 vCPUs (AMD EPYC).", "Together these used 2.9 vCPU-hours."]}}